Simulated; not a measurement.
{"what": "Modifying a surface, as before an etch: added Br, on bare Ru(0001)", "coverage": "9 Br atoms in the cell, which is 11.9 per nm², or 3/4 for each (1×1) cell of the unreconstructed face", "series": "The coverage changes, through 1, 3, 4, 6, 9 and 12 in the cell.", "method": "Plane-wave PAW DFT in our DFT code, with a smooth cutoff centred on 570 eV, a shifted 4×4 mesh, a dipole correction, and Gaussian smearing of 0.2 eV, extrapolated to zero. Slabs and gases were relaxed in r²SCAN+rVV10. RPBE and rev-vdW-DF2 are single points on the r²SCAN+rVV10 structures and lattice, and of those only rev-vdW-DF2 has dispersion. The cell keeps the untreated lattice, so a modified layer can be strained. Energies have no zero-point, thermal or spin–orbit terms, and none is a barrier. Each slab's energy had a search for lower electronic states, spin-polarised ones included. Each gas is the lowest of a few shapes, in each functional's own lowest spin, which needn't be the measured ground state.", "starting_surface": "Ru₆₀, over 75.6 Å². The slab was cut from the bulk crystal, with 5 atomic layers. The lowest 2 are held at the bulk's places.", "search": "Basin hopping with short anneals, on the learned potentials PET-MAD-XS and PET-MAD-S (1.6), which have no spin, tried 12,765 structures, with the added atoms on the surface, in its bonds and beneath it. From the lowest, 200 more were tried on another learned potential. The lowest structures at a lower coverage (repeated at other sites) and with other added elements were also tried here, first on a learned potential. The surface's own atoms could move, but none was added or lost. A structure didn't count if a molecule had come off, if two like added atoms had bonded, if one lay among the held atoms, or if it stood over 6 Å above the starting top. DFT calculated 20 of them and relaxed 16, with PET-MAD-S choosing the optimiser's steps. DFT ranked them without spin, apart from the few that had a search for lower states, and then tried 15 of the others again with spin. The lowest in this cell needn't be the real surface's form, nor one that it can reach.", "known_errors": "This kind's check against measurements passed for structures, and missed for energies and levels. In r²SCAN+rVV10, 25 bond lengths of adatoms on metals, Si and Ge were off by a mean 1.3% (0.03 Å), and the commonest site was right in all 30 layers, though for I on Ni(100) the lowest structure was a rebuilt one, and not the measured overlayer. It overbound H, O, Cl and I on metals by a mean 12% of the bond to the free atom (0.41 eV in 14 cases, against a mark of 8%), and by 28% in the four with a halogen. On those 14, rev-vdW-DF2 erred by 12% and RPBE by 5%. They take the lowest calculated coverage, which can be below the measured one. In r²SCAN+rVV10, eight changes of a work function, ionisation energy or electron affinity were off by a mean 38% (0.51 eV, against a mark of 25%), and 11 of 12 measured signs were right. The largest error was 87% (2.6 eV), for O on diamond, where the search found a rebuilt layer that the real surface needn't have. Against nine measured enthalpies of reactions among main-group gases, the bare electronic energies were off by a mean 2% (0.16 eV) in r²SCAN+rVV10, 8% in RPBE, 5% in rev-vdW-DF2 and 2% in HSE06. Against four of tungsten's fluorides, which also lack spin–orbit coupling, r²SCAN+rVV10 overbound by a mean 7% (0.9 eV). Removal energies haven't been checked against measurements, and aren't etch rates. They can jump by several eV between coverages, with how well the hole heals. Of about 1,600 whose remaining atoms another calculation also reached, a fifth were over 10% lower with the rest in its lowest known form. RPBE's removal energies can be far below the others'. In one test each on Si, TiN and HfO₂, relaxing the slabs in RPBE at its own volume raised them by 1, 5 and 19% (up to 0.65 eV), which closed under a fifth of that difference. A second search, twice as hard and from another seed, ended over 0.05 eV a cell above or below the first in 3 of 78 plain overlayers, and in 33 of 76 rebuilt layers. Those 33 differed by a median 3% of the mean reaction energy (0.04 eV), and four by over 10%. On the same structures and one k-point, VASP differed from our DFT code by a mean 0.7% in both 173 reaction energies (0.01 eV) and 100 removal energies (0.03 eV). Lower structures can still have been missed. A rebuilt layer's shift of levels depends on the structure that its search ended in, which all the methods share. In 76 such layers a second search moved it by a mean 22% (0.24 eV) in r²SCAN+rVV10, and by up to 2 eV, with a change of sign. It moved 78 plain overlayers' shifts by a mean 4%, and seven of those by 0.05 to 0.5 eV. We relaxed two coverages of N on this face again in r²SCAN+rVV10, on a slab with two more free layers. That raised their mean energies from N₂ by 7 and 18% (0.10 and 0.03 eV), and moved their changes of the work function by under 10%.", "lowest_structure_in_r²SCAN+rVV10": "Back bonds broken in the cell: 9. Added atoms that lie beneath a neighbour: 3. Atoms other than H, N, O, S and halogens that lie over 1.2 Å from the starting places that they best match: 1 Ru (up to 5.2 Å; 1 lifted by over 1.5 Å, and at most 3.9). A structure with no broken back bond, and no added atom beneath a neighbour, is within 0.01 eV for each added atom, which is too near to rank.", "reaction_energies_eV (negative is downhill)": [{"reaction": "1/2 Br₂(g) → Br(surface)", "mean_from_the_starting_surface": {"r²SCAN+rVV10": -1.61, "RPBE": -0.88, "rev-vdW-DF2": -1.39}, "methods_on_its_sign": "they agree", "mean_from_6_to_9_in_the_cell": {"r²SCAN+rVV10": -0.32, "RPBE": 0.11, "rev-vdW-DF2": -0.15}}, {"reaction": "Br(g) → Br(surface)", "mean_from_the_starting_surface": {"r²SCAN+rVV10": -2.78, "RPBE": -2.0, "rev-vdW-DF2": -2.63}, "methods_on_its_sign": "they agree"}, {"reaction": "HBr(g) → Br(surface) + 1/2 H₂(g)", "mean_from_the_starting_surface": {"r²SCAN+rVV10": -1.09, "RPBE": -0.41, "rev-vdW-DF2": -0.95}, "methods_on_its_sign": "they agree"}], "taking_off_an_atom": {"about": "The energy to take one atom of the surface into the gas, alone or with ligands from within 5 Å. PET-MAD-S ranked up to 12 unlike atoms that have enough within that reach, mostly with only their own and the nearest others, and DFT relaxed what the easiest of those left behind. That had no further search, so each value is an upper bound on its reaction's energy in this cell. A lone atom was taken from a modified site. Bonds and moves are net changes, since a like atom can drop into the hole. Only these products were tried.", "from_this_surface": [{"leaves_as": "RuBr₂(g)", "its_unpaired_electrons_in_r²SCAN+rVV10": 4, "energy_eV": {"r²SCAN+rVV10": 2.33, "RPBE": 1.52, "rev-vdW-DF2": 2.67}, "methods_on_the_sign": "they agree", "bonds_cut": {"Ru–Br": 3}, "net_bonds_gained_by_the_rest": {"Ru–Br": 2}, "its_ligands": "It had 2 of its 2 ligands already.", "atoms_tried": 11, "largest_move_of_the_rest_Å": 0.63}, {"leaves_as": "RuBr₃(g)", "its_unpaired_electrons_in_r²SCAN+rVV10": 3, "energy_eV": {"r²SCAN+rVV10": 2.26, "RPBE": 0.76, "rev-vdW-DF2": 2.32}, "methods_on_the_sign": "they agree", "bonds_cut": {"Ru–Br": 3}, "net_bonds_gained_by_the_rest": {"Ru–Br": 3}, "its_ligands": "It had 3 of its 3 ligands already.", "atoms_tried": 11, "largest_move_of_the_rest_Å": 1.7}, {"leaves_as": "RuBr₄(g)", "its_unpaired_electrons_in_r²SCAN+rVV10": 4, "energy_eV": {"r²SCAN+rVV10": 1.89, "RPBE": -0.44, "rev-vdW-DF2": 1.56}, "methods_on_the_sign": "they disagree, though the two with dispersion agree", "bonds_cut": {"Ru–Br": 3}, "net_bonds_gained_by_the_rest": {"Ru–Br": 2}, "its_ligands": "It had 4 of its 4 ligands already.", "atoms_tried": 11, "largest_move_of_the_rest_Å": 1.94}], "from_the_starting_surface": [{"leaves_as": "Ru(g)", "its_unpaired_electrons_in_r²SCAN+rVV10": 4, "energy_eV": {"r²SCAN+rVV10": 8.33, "RPBE": 7.4, "rev-vdW-DF2": 8.71}, "methods_on_the_sign": "they agree", "bonds_cut": {"Ru–Ru": 9}, "atoms_tried": 1, "largest_move_of_the_rest_Å": 0.05}]}, "the_modified_layer": {"about": "All in r²SCAN+rVV10, as means over each group. For the surface's own atoms, two numbers are the values before and after the modification. Bonds are judged by distance. A back bond joins two of the starting surface's atoms, other than H and terminal groups, and counts as broken once it's 25% longer or another atom has gone into it. ICOHP (more negative for a stronger covalent bond, and not a bond energy) and the bond order ICOBI come from our DFT code's own, still provisional projection, and compare only between bonds of the same elements. Bader's charges are left out where their basins are in doubt. Löwdin's depend on the projection, and show only trends.", "added_atoms": [{"atoms": "3 Br, bonded to 2 Ru, with at least one of those over 0.6 Å above it", "height_over_those_Å": 0.52, "Bader_charge_e": -0.32, "Löwdin_charge_e": -0.14, "Br–Ru": {"length_Å": 2.498, "range_Å": [2.37, 2.54], "ICOHP_eV": -2.48, "ICOBI": 0.42}}, {"atoms": "2 Br, bonded to 3 Ru", "height_over_those_Å": 2.1, "Bader_charge_e": -0.32, "Löwdin_charge_e": -0.14, "Br–Ru": {"length_Å": 2.613, "range_Å": [2.53, 2.77], "ICOHP_eV": -1.72, "ICOBI": 0.28}}, {"atoms": "2 Br, bonded to 2 Ru", "height_over_those_Å": 1.82, "Bader_charge_e": -0.34, "Löwdin_charge_e": -0.16, "Br–Ru": {"length_Å": 2.538, "range_Å": [2.48, 2.58], "ICOHP_eV": -2.11, "ICOBI": 0.34}}, {"atoms": "2 Br, bonded to 1 Ru", "height_over_those_Å": 1.44, "Bader_charge_e": -0.34, "Löwdin_charge_e": -0.26, "Br–Ru": {"length_Å": 2.391, "ICOHP_eV": -3.45, "ICOBI": 0.78}}], "lowest_and_highest_added_atom_over_the_starting_top_Å": [1.47, 5.4], "mean_distance_to_the_nearest_like_added_atom_Å": {"Br": 3.43}, "the_surface's_atoms": [{"atoms": "9 Ru, bonded to 1 Br of the added atoms", "rise_Å": -0.03, "Bader_charge_e": [-0.06, 0.14], "change_of_Löwdin_charge_e": 0.11, "back_bonds_an_atom": {"before": 9.0, "kept": 8.6, "broken": 0.4}, "kept_back_bonds": {"to": "Ru", "length_Å": [2.654, 2.645], "ICOHP_eV": [-1.58, -1.56], "ICOBI": [0.359, 0.351]}}, {"atoms": "2 Ru, bonded to 2 Br of the added atoms", "rise_Å": 0.03, "Bader_charge_e": [-0.06, 0.18], "change_of_Löwdin_charge_e": 0.13, "back_bonds_an_atom": {"before": 9.0, "kept": 8.0, "broken": 1.0}, "kept_back_bonds": {"to": "Ru", "length_Å": [2.651, 2.663], "ICOHP_eV": [-1.58, -1.5], "ICOBI": [0.361, 0.34]}}, {"atoms": "1 lifted Ru, bonded to 5 Br of the added atoms", "rise_Å": 3.92, "Bader_charge_e": [-0.06, 0.9], "change_of_Löwdin_charge_e": 0.55, "size_of_the_Hirshfeld_moment_μB": [0, 0.95], "back_bonds_an_atom": {"before": 9.0, "kept": 0.0, "broken": 9.0}}], "broken_back_bonds_in_the_cell": 9, "the_cell's_net_and_summed_absolute_moments_μB": {"after": [1.21, 1.5]}}, "levels_eV": {"work_function_before_and_after": {"r²SCAN+rVV10": [5.08, 6.09], "RPBE": [4.8, 5.79], "rev-vdW-DF2": [5.23, 6.04]}, "its_change": {"r²SCAN+rVV10": 1.01, "RPBE": 0.99, "rev-vdW-DF2": 0.81}}, "other_structures": {"others_that_r²SCAN+rVV10_relaxed_to_within_0.01_to_0.2_eV_a_cell": 8, "some_with_other_sites_or_bonds (which needn't be the next lowest)": [{"r²SCAN+rVV10_energy_above_this_one_eV_a_cell": 0.08, "added_atoms": "3 Br bonded to 1 Ru; 3 Br bonded to 3 Ru, in an fcc hollow; 3 Br bonded to 3 Ru, in an hcp hollow. Broken bonds of the surface's own: 0."}, {"r²SCAN+rVV10_energy_above_this_one_eV_a_cell": 0.34, "added_atoms": "2 Br bonded to 1 Ru; 2 Br bonded to 2 Ru; 2 Br bonded to 2 Ru, with at least one of those over 0.6 Å above it; 2 Br bonded to 3 Ru; 1 Br bonded to 4 Ru, with at least one of those over 0.6 Å above it. Broken bonds of the surface's own: 9."}]}, "structure": {"about": "Relaxed in r²SCAN+rVV10, in Cartesian Å, and without its 36 deepest atoms.", "cell": [[9.343, 0.0, 0.0], [-4.671, 8.091, 0.0], [0.0, 0.0, 28.0]], "added": ["Br 3.42 4.22 15.85", "Br 3.91 0.69 15.77", "Br 5.23 4.48 12.98", "Br 5.80 1.13 12.93", "Br 2.50 2.33 12.87", "Br -1.59 6.85 12.64", "Br 1.74 5.65 12.54", "Br 9.17 0.01 12.49", "Br -1.06 3.39 11.92"], "others": ["Ru 4.32 2.58 14.37", "Ru -1.58 5.44 10.48", "Ru 5.39 4.04 10.48", "Ru 0.83 4.05 10.46", "Ru 3.11 2.67 10.45", "Ru 5.44 1.35 10.45", "Ru 0.73 1.33 10.41", "Ru 5.43 6.76 10.41", "Ru -1.54 8.07 10.41", "Ru 0.80 6.74 10.41", "Ru 3.10 5.38 10.40", "Ru 7.80 0.00 10.36", "Ru 6.24 5.36 8.42", "Ru 6.25 2.70 8.42", "Ru 1.54 2.70 8.41", "Ru 3.90 4.03 8.40", "Ru -0.78 4.02 8.39", "Ru -0.79 6.74 8.39", "Ru 1.56 0.00 8.39", "Ru 3.89 1.35 8.39", "Ru 8.54 1.38 8.38", "Ru 3.90 6.73 8.38", "Ru 1.56 5.40 8.38", "Ru 6.22 0.02 8.38"]}, "run_times": ["r²SCAN+rVV10 relaxation of the starting surface in our DFT code, with other functionals' single points (60 atoms): 1,466 s on 16 vCPUs (AMD EPYC).", "r²SCAN+rVV10 relaxations of a gas in our DFT code, with other functionals' single points, 8 runs (1 to 5 atoms): 29 to 2,748 s each on 8 vCPUs (AMD EPYC, Intel Xeon).", "relaxations with the treatment undone, on the learned potential PET-MAD-S (1.6): 29 s on 32 vCPUs (AMD EPYC 9755).", "r²SCAN+rVV10 relaxations of the surfaces that products leave behind, in our DFT code, with other functionals' single points, 2 runs (59 to 65 atoms): 719 to 10,249 s each on 32 vCPUs (AMD EPYC).", "basin hopping on the learned potentials PET-MAD-XS and PET-MAD-S (1.6), 2 runs (69 atoms): 1,074 to 1,863 s each on 16 vCPUs (AMD EPYC).", "random changes to structures, with no calculation: 7 s on 4 vCPUs (Intel Xeon).", "relaxations with a learned potential, and not DFT, 4 runs (69 atoms): 1 to 20 s each on one shared H100.", "r²SCAN+rVV10 relaxations of a coverage's candidates in our DFT code, with other functionals' single points, 2 runs (69 atoms): 5,265 to 16,255 s each on 32 vCPUs (Intel Xeon).", "a look for atoms to remove, on the learned potential PET-MAD-S (1.6): 66 s on 32 vCPUs (AMD EPYC 9755)."]}